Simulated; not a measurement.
{"formula": "Zr2Cr2Si2C", "space_group": "C2/m", "property": "magnetic ground state among collinear orders", "method": {"name": "r²SCAN", "program": "dft", "known_error": "On metals of V to Ni other than oxides and halides in our tests, it told rightly whether a magnet has a net moment or is an antiferromagnet in 82 of 96, made strong magnets' net moments 14% too large on average, and gave moments to 13 of 22 that have no magnetic order. Its competing phases and elements may have used any of our builds. Put on one zero, their energies agreed within 0.13 meV per atom in nine of ten, but about one magnetic run in fifty ended in another state."}, "notes": ["The moments are spins alone, and a site's is that within a sphere whose radius is about 0.4 of its atom's shortest bond.", "r²SCAN puts the magnetic metals Cr, Fe and Co too low in energy beside many of their compounds, so one that has been made can seem unstable, most of all where that element is among its competing phases.", "Plain r²SCAN's moments in the antiferromagnetic metals that we tested were about right where the measured ones are large, but 1 to 2 μB too high where those are about 2 μB or less. Plain r²SCAN also gives moments, small or large, to many metals that have no magnetic order."], "caution": "Some of these results are doubtful; see the notes after them.", "structure": {"cell": {"a": 10.231, "b": 3.652, "c": 6.574, "beta": 124.7}, "sites": [["Zr", "4i", 0.4308, 0, 0.7061], ["Cr", "4i", 0.2086, 0, 0.0858], ["Si", "4i", 0.1393, 0, 0.6652], ["C", "2a", 0, 0, 0]], "relaxed_in": "r²SCAN", "starting_structure": "a calculated one from the Alexandria database"}, "values": {"magnetic_order": "antiferromagnetic", "kind_of_order_is_decided_in_this_method": true, "net_moment_μB_per_formula_unit": 0.0, "site_moments_μB": {"Zr": [0.04, -0.04], "Cr": [1.26, -1.26], "C": [0.1, -0.1]}, "list_of_orders": [{"order": "the ground state's order (spins opposed in all of the Cr–Cr pairs at 2.53 Å, none at 3.74 Å, all at 5.31 Å and none at 5.33 Å)", "energy_meV_per_magnetic_atom": -81}, {"order": "spins opposed in all of the Cr–Cr pairs at 2.53 Å, none at 3.74 Å, none at 5.31 Å and all at 5.33 Å", "energy_meV_per_magnetic_atom": -71}, {"order": "spins opposed in all of the Cr–Cr pairs at 2.53 Å, all at 3.74 Å, all at 5.31 Å and all at 5.33 Å", "energy_meV_per_magnetic_atom": -69}, {"order": "spins opposed in none of the Cr–Cr pairs at 2.53 Å, none at 3.74 Å, all at 5.31 Å and all at 5.33 Å (0.7 μB on Cr)", "energy_meV_per_magnetic_atom": -9.8}, {"order": "parallel spins (0.6 μB on Cr)", "energy_meV_per_magnetic_atom": 0}]}, "ground_state": {"method": "r²SCAN", "program": "dft", "energy_above_hull_meV_per_atom": 68}, "notes_on_the_results": {"notes": ["By their coarse meshes of k-points, the list's energies can be several meV off.", "Spins are opposed in all of the Cr–Cr pairs at 2.53 Å and in none at 3.65 Å.", "This is the lowest state found from 26 collinear starts. The list's distances and energies, per Cr, are from rougher runs with fewer k-points, on one structure close to the final one. With the two compared states relaxed and with the full k-points, this state lies 70 meV per Cr below parallel spins. The list leaves out further states, from +5.7 up."]}}